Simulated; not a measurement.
{"property": "migration barrier of a dopant or an impurity", "host": "Sc2O3", "host_structure": "bixbyite", "guest": "Ni", "defect": "interstitial Ni", "charge": 2, "unpaired_electrons": 2, "choice_of_charge": "A rough first look in r²SCAN tried the charges +2, +1 and 0. This one was taken as the lowest of those over part of the gap. It needn't be the stable one at a given Fermi level.", "definition": "The highest point of the lowest path that was found on which the guest can travel without end in at least one direction, counted from the defect's lowest form (a form is a relaxed local minimum), at a fixed charge and spin. As for diffusion in equilibrium, the path needn't pass through that form, though a guest that starts there has to get out of it first. The guest may take a host atom's site while that atom stays beside it (within 3.3 Å for the lowest form, unless the path has a lower one, and about 4.7 Å on the way, or 0.3 Å more in the larger cell). It leaves out the energy to form the defect, and any trapping at others.", "method": "Plane-wave PAW DFT in our DFT code, on the host's r²SCAN lattice, with the supercell fixed and all atoms free. Forms were relaxed from many starts and joined by climbing-image elastic bands, in r²SCAN at 420 eV, in 80 sites with one mean-value k-point. The search then went on from its low forms and hops in 320 sites with the Γ point. In all it took 117 relaxations and 55 bands in r²SCAN. r²SCAN's barrier is from single points on the deciding structures, at 520 eV with one mean-value k-point. HSE06's adds to each of those the change from r²SCAN to HSE06 in the 80-site cell, where both relaxed the forms and the bands. HSE06 had no search of its own. The number of unpaired electrons was held, and a path on which it changes could be lower. A charged cell has a uniform background, and no correction, which would nearly cancel in a barrier. There is no zero-point, thermal, spin–orbit or added dispersion term.", "known_errors": "Against measured barriers of interstitials, r²SCAN missed 13 in covalent semiconductors, mostly silicon, by 0.11 eV on average (at worst 0.75 too low); 5 of H, Li and He in TiO₂, SnO₂ and In₂O₃ by 0.42 eV on average (at worst 1.15 too low); and 10 loosely measured ones, most in nitrides, by 0.43 eV on average (at worst 1.15 too low). HSE06 did about as well. None was of a halogen or in HfO₂, ZrO₂ or Al₂O₃, and a measured barrier can include trapping or be along a harder direction. The search can miss a lower form or path. A second one, with other random starts and twice the effort, moved 3 of 97 barriers by over 0.1 eV. VASP, on the same structures, came within 0.02 eV of 18 r²SCAN barriers of closed-shell defects in hosts with a gap, on average, and 0.11 at worst.", "migration_barrier_eV": {"r2SCAN": 1.83, "HSE06": 1.87}, "r2SCAN_barrier_is_for_travel": "in all three dimensions", "directions": {"about": "These are r²SCAN's as relaxed, and those by extent count from form A. Directions and planes are in the conventional cell, and stand for their equivalents, which together may span more dimensions than one path does. All but the lowest had a lighter search, and so are upper bounds.", "r2SCAN_barriers_by_extent_of_travel_eV": {"in all three dimensions": 1.83}}, "path": {"about": "Structures and energies here are r²SCAN's as relaxed, before the final single points, and energies count from form A. A letter stands for all of a form's copies by symmetry, and a hop may be taken either way. Up to five of the lowest forms are listed, with those on the path. Other atoms than those named may lie well off their sites.", "forms": {"A": {"r2SCAN_energy_eV": 0.0, "is": "Ni between the sites. Nearest to the guest are 6 O at 2.07 Å."}, "B": {"r2SCAN_energy_eV": 0.04, "is": "Ni between the sites. Nearest to the guest are 6 O at 2.06 to 2.14 Å and 4 Sc at 2.52 to 2.55 Å."}, "C": {"r2SCAN_energy_eV": 0.88, "is": "Ni between the sites. Nearest to the guest are 4 O at 1.92 to 2.01 Å, 2 O at 2.31 Å and 1 Sc at 2.39 Å."}, "D": {"r2SCAN_energy_eV": 1.47, "is": "Ni 0.8 Å from a site of Sc, with a displaced Sc atom 2.6 Å from it. Nearest to the guest are 3 O at 1.88 Å."}, "E": {"r2SCAN_energy_eV": 1.76, "is": "Ni 0.5 Å from a site of Sc, with a displaced Sc atom 2.5 Å from it. Nearest to the guest are 5 O at 1.96 to 2.27 Å."}}, "hops": [{"hop": 1, "between": ["C", "B"], "largest_moves": "Ni by 2.1 Å", "r2SCAN_energies_along_it_eV": [0.88, 1.21, 1.83, 1.28, 0.31, 0.04], "is_the_highest": true, "its_moments_or_occupations_change_on_the_way": true}], "a_sequence_of_hops_that_repeats": [1, 1], "at_the_highest_saddle": "Nearest to the guest are 3 O at 1.78 to 1.89 Å.", "r2SCAN_top_of_the_lowest_path_found_that_passes_through_A_as_relaxed_eV": 2.22}, "r2SCAN_as_relaxed_by_sites_in_the_supercell_eV": {"80": 1.87, "320": 1.83, "80, for the larger cell's form and saddle": 1.87}, "structures": {"about": "The cells are the host's r²SCAN ones. The atoms are those within 4.5 Å of the guest, in Å from it, as r²SCAN relaxed them. The saddle needn't lie beside the lowest form.", "space_group": "Ia-3 (206)", "conventional_cell_ang": [[9.835, 0.0, 0.0], [0.0, 9.835, 0.0], [0.0, 0.0, 9.835]], "supercell_ang": [[-9.835, 9.835, 9.835], [9.835, -9.835, 9.835], [9.835, 9.835, -9.835]], "lowest_form": ["Ni 0.00 0.00 0.00", "O -0.97 1.42 -1.15", "O -1.42 -1.15 -0.98", "O 0.98 -1.42 1.15", "O -1.15 0.98 1.42", "O 1.15 -0.97 -1.42", "O 1.42 1.15 0.97", "Sc -2.62 0.35 -0.01", "Sc -0.34 0.00 -2.62", "Sc 0.01 -2.62 -0.35", "Sc 0.00 2.62 0.35", "Sc 0.35 0.01 2.62", "Sc 2.62 -0.35 0.00", "O -3.42 -1.17 1.06", "O -1.06 -3.42 1.17", "O -1.17 -1.06 3.42", "O 1.18 1.06 -3.43", "O 3.43 1.18 -1.06", "O 1.06 3.43 -1.18", "O -3.75 1.08 -1.54", "O -1.54 3.75 1.08", "O -1.08 -1.54 -3.75", "O 1.54 -3.75 -1.08", "O 1.08 1.54 3.75", "O 3.75 -1.08 1.54", "Sc -2.47 -2.47 2.47", "Sc 2.47 2.47 -2.47", "Sc -2.48 2.46 2.48", "Sc -2.48 -2.48 -2.46", "Sc 2.46 -2.48 2.48", "Sc 2.48 2.48 2.46", "Sc 2.48 -2.46 -2.48", "Sc -2.46 2.48 -2.48", "O -3.87 1.52 1.17", "O -1.17 -3.87 -1.52", "O -1.52 1.18 -3.87", "O 1.52 -1.17 3.87", "O 1.18 3.87 1.52", "O 3.87 -1.52 -1.17"], "highest_saddle": ["Ni 0.00 0.00 0.00", "O -0.93 -1.42 0.53", "O 1.53 0.90 0.25", "O -0.42 0.82 -1.66", "Sc 0.70 -0.74 2.26", "Sc -2.19 -0.57 -1.15", "Sc 0.55 2.54 -0.73", "O 1.78 -1.86 0.89", "Sc 0.52 -2.69 -0.69", "O -0.69 0.78 2.71", "O -0.82 -1.90 -2.15", "O 1.89 -1.46 -1.82", "O -3.02 0.41 0.46", "Sc 3.05 -0.54 -0.34", "O -0.76 3.03 0.85", "Sc 0.52 -0.54 -3.16", "Sc -2.27 1.94 1.77", "O 2.00 0.48 3.12", "Sc 2.65 2.01 1.79", "O -0.49 -1.89 3.30", "Sc -1.64 -3.05 1.84", "O -3.14 0.86 -2.23", "O 1.92 3.53 0.49", "Sc -1.61 1.99 -3.15", "O -0.88 3.51 -1.86", "O -0.45 -4.12 0.42", "O 1.82 3.09 -2.24", "O 4.13 0.88 0.85", "O -3.57 -1.84 -1.80", "Sc -1.99 -0.51 3.92", "O 4.05 0.42 -1.84", "O -0.89 0.44 -4.37"]}, "warnings_in_any_run_including_those_set_aside": {"cutoff_below_recommended": "The cutoff of 420 eV is below the recommended 500 eV.", "changed_orbitals": "An atom's p, d or f electrons moved to other orbitals or atoms between two SCF runs.", "lost_moment": "An atom or the cell lost its initial magnetic moment.", "changed_spin": "The magnetic moment of an atom or the cell changed by 0.3 Bohr magnetons between two SCF runs.", "neb_electronic_states": "The barrier may be based on energies from two different electronic states.", "neb_end_point": "The last end point is at least 1.423 eV higher than another geometry on the same side of the energy maximum, so the barrier from this end point is underestimated.", "band_order_not_read": "Two electronic states cross at the path's highest point."}, "run_times": ["a first look at one charge, with several r²SCAN relaxations side by side, in our DFT code (81 atoms): 238 s on 16 vCPUs (AMD EPYC).", "a stretch of the search, which is many r²SCAN relaxations and elastic bands, in our DFT code, 3 runs (81 atoms): 6,279 to 7,042 s each on 16 vCPUs (AMD EPYC).", "r²SCAN single point, in our DFT code, 4 runs (81 atoms): 12 to 27 s each on 16 vCPUs (AMD EPYC).", "a stretch of the search, which is many r²SCAN relaxations and elastic bands, in our DFT code (321 atoms): 3,743 s on 32 vCPUs (AMD EPYC).", "r²SCAN single point, at the higher cutoff and on the finer mesh, in our DFT code, 3 runs (321 atoms): 288 to 522 s each on 16 vCPUs (AMD EPYC).", "relaxations in r²SCAN and then in HSE06, in our DFT code, 2 runs (81 atoms): 160 to 194 s each on 16 vCPUs (AMD EPYC).", "elastic bands in r²SCAN and then in HSE06, with their ends' relaxations, in our DFT code (81 atoms): 2,776 s on 16 vCPUs (AMD EPYC).", "HSE06 single point, in our DFT code (81 atoms): 192 s on 16 vCPUs (AMD EPYC)."]}